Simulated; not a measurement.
{"formula": "Tl3Mn2PaS6", "space_group": "C2/m", "property": "magnetic ground state among collinear orders", "method": {"name": "r²SCAN", "program": "dft", "known_error": "On insulators without a U in our tests, it told rightly whether a magnet has a net moment or is an antiferromagnet in 124 of 135, missed measured ordered moments by 0.4 μB on average, and gave an order to 9 of 22 that really have none. Its competing phases and elements may have used any of our builds. Put on one zero, their energies agreed within 0.13 meV per atom in nine of ten, but about one magnetic run in fifty ended in another state."}, "notes": ["The moments are spins alone, and a site's is that within a sphere whose radius is about 0.4 of its atom's shortest bond.", "The values with spin–orbit coupling rest on a further run, with no atom moved and the spins started along c. All the others leave it out.", "Few compounds of Pa have been made, so a missing competing phase is likelier than usual.", "With spin–orbit coupling a gap in r²SCAN is usually too narrow, so it needn't be nearer the real one than the gap without."], "caution": "Some of these results are doubtful; see the notes after them.", "structure": {"cell": {"a": 6.608, "b": 11.452, "c": 7.869, "beta": 106.23}, "sites": [["Tl", "2a", 0, 0, 0], ["Tl", "4g", 0, 0.333, 0], ["Mn", "4h", 0, 0.1665, 0.5], ["Pa", "2d", 0, 0.5, 0.5], ["S", "4i", 0.227, 0, 0.6914], ["S", "8j", 0.2321, 0.3317, 0.6907]], "relaxed_in": "r²SCAN", "starting_structure": "a calculated one from the Alexandria database"}, "values": {"magnetic_order": "antiferromagnetic", "kind_of_order_is_decided_in_this_method": true, "net_moment_μB_per_formula_unit": 0.0, "site_moments_μB": {"Mn": [4.34, -4.34]}, "with_spin_orbit": {"sizes_of_spin_moments_μB": {"Mn": 4.34}}, "without_it_on_the_same_k_points": {"sizes_of_spin_moments_μB": {"Mn": 4.34}}, "list_of_orders": [{"order": "the ground state's order (spins opposed in all of the Mn–Mn pairs at 3.82 Å and all at 7.87 Å)", "energy_meV_per_magnetic_atom": -13.3}, {"order": "spins opposed in all of the Mn–Mn pairs at 3.82 Å and none at 7.87 Å", "energy_meV_per_magnetic_atom": -13.1}, {"order": "spins opposed in 2/3 of the Mn–Mn pairs at 3.82 Å and none at 7.87 Å", "energy_meV_per_magnetic_atom": -9.2}, {"order": "spins opposed in 1/3 of the Mn–Mn pairs at 3.82 Å and all at 7.87 Å", "energy_meV_per_magnetic_atom": -8.9}, {"order": "parallel spins", "energy_meV_per_magnetic_atom": 0}]}, "ground_state": {"method": "r²SCAN", "program": "dft", "energy_above_hull_meV_per_atom": 0}, "notes_on_the_results": {"notes": ["By their coarse meshes of k-points, the list's energies can be several meV off.", "Spins are opposed in all of the Mn–Mn pairs at 3.82 Å.", "This is the lowest state found from 12 collinear starts. The list's distances and energies, per Mn, are from rougher runs with fewer k-points, on the structure relaxed from parallel spins. With the two compared states relaxed and with the full k-points, this state lies 13.6 meV per Mn below parallel spins. The list leaves out further states, from −8.7 up.", "Without a U, the gap in r²SCAN of a compound with moments on an open d shell can be several times too narrow."]}}